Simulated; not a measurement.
{"formula": "NaCN", "space_group": "Pmmn", "property": "Seebeck coefficient against doping and temperature", "of": {"carriers": "holes"}, "method": {"name": "Boltzmann equation at a constant relaxation time, on r²SCAN's bands with spin–orbit coupling", "program": "The DFT code and BoltzTraP2 26.3.1", "known_error": "In our only tests with gaps over 1 eV in r²SCAN, on three oxides and TiCoSb, whose gaps reach 2.2 eV, it fell short of all 14 measured coefficients, typically by a third."}, "notes": ["BoltzTraP2 interpolated the bands from 444 k-points that symmetry leaves distinct, and misses further points near the edges by about 1 meV.", "Each mass is that of one parabolic band with as many holes and the same conductivity or Seebeck coefficient.", "The values without an axis are for grains of all orientations side by side.", "While one sign of carrier conducts, the coefficient depends on how the relaxation time changes with energy, and not on its length. The second set of values has scattering in proportion to the density of states, which in doped crystals missed measurements by more, nearly always falling short, and sometimes had the wrong sign.", "Doping only moves the Fermi level in the static crystal's bands, which is crude at 10²¹ per cm³. Phonon drag and polarons are left out, and whether the crystal can be so doped or so heated isn't calculated.", "The remaining notes are on the crystal's structure and ground state.", "The gap in r²SCAN is typically 20 to 30% too narrow, by our tests."], "caution": "Some of these results are doubtful; see the notes after them.", "values": {"net_doping_per_cm3": [1e+18, 1e+19, 1e+20, 1e+21], "seebeck_coefficient_microvolt_per_K": {"300 K": [692, 494, 297, 116], "600 K": [774, 576, 378, 188], "900 K": [822, 624, 426, 232]}, "seebeck_coefficient_with_scattering_by_density_of_states_microvolt_per_K": {"300 K": [656, 458, 263, 86], "600 K": [730, 532, 334, 143], "900 K": [774, 576, 378, 184]}, "seebeck_coefficient_by_axis_microvolt_per_K": {"a": {"300 K": [703, 505, 309, 133], "600 K": [797, 599, 401, 212], "900 K": [849, 651, 453, 258]}, "b": {"300 K": [687, 489, 292, 109], "600 K": [764, 566, 368, 178], "900 K": [812, 614, 416, 223]}, "c": {"300 K": [695, 496, 300, 119], "600 K": [777, 579, 381, 191], "900 K": [822, 624, 426, 231]}}, "conductivity_over_relaxation_time_1e18_per_ohm_m_s": {"300 K": [0.0092, 0.092, 0.92, 8.7], "600 K": [0.0084, 0.084, 0.83, 8.0], "900 K": [0.0075, 0.075, 0.75, 7.2]}, "conductivity_over_relaxation_time_by_axis_1e18_per_ohm_m_s": {"a": {"300 K": [0.0027, 0.027, 0.27, 2.8], "600 K": [0.0028, 0.028, 0.28, 2.9], "900 K": [0.0028, 0.028, 0.28, 2.9]}, "b": {"300 K": [0.012, 0.12, 1.2, 11], "600 K": [0.01, 0.1, 1.0, 9.4], "900 K": [0.0086, 0.086, 0.86, 8.1]}, "c": {"300 K": [0.013, 0.13, 1.3, 13], "600 K": [0.012, 0.12, 1.2, 12], "900 K": [0.011, 0.11, 1.1, 11]}}, "fermi_level_below_the_valence_band_top_eV": {"300 K": [-0.15, -0.09, -0.03, 0.06], "600 K": [-0.35, -0.23, -0.11, 0.03], "900 K": [-0.57, -0.39, -0.21, -0.01]}, "conductivity_mass_in_electron_masses": {"300 K": [3.1, 3.1, 3.1, 3.2], "600 K": [3.4, 3.4, 3.4, 3.5], "900 K": [3.8, 3.8, 3.8, 3.9]}, "seebeck_mass_in_electron_masses": {"300 K": [4.7, 4.7, 4.6, 4.3], "600 K": [4.4, 4.4, 4.4, 4.3], "900 K": [4.2, 4.2, 4.2, 4.2]}, "highest_power_factor_over_relaxation_time_1e10_W_per_m_K2_s": {"300 K": 12, "600 K": 28, "900 K": 39}, "doping_at_that_power_factor_per_cm3": {"300 K": 6e+20, "600 K": 1e+21, "900 K": 1e+21}, "seebeck_coefficient_at_that_power_factor_microvolt_per_K": {"300 K": 154, "600 K": 188, "900 K": 232}, "gap_of_these_bands_eV": 5.67}, "structure": {"origin_choice": 2, "cell": {"a": 3.604, "b": 5.392, "c": 4.853}, "sites": [["Na", "2a", 0.25, 0.25, 0.2147], ["C", "2b", 0.25, 0.75, 0.3768], ["N", "2b", 0.25, 0.75, 0.1361]], "relaxed_in": "r²SCAN", "starting_structure": "a calculated one from the Materials Project"}, "ground_state": {"method": "r²SCAN", "program": "dft", "energy_above_hull_meV_per_atom": 191, "magnetic_order": "none"}, "notes_on_the_results": {"notes": ["The bands have a gap of 5.67 eV, against a gap of 5.67 eV without spin–orbit coupling.", "Within 0.3 eV of their top, the valence bands have maxima at the zone-boundary point k = (0, 0, 0.5) (one valley) and at the zone-boundary point k = (0.5, 0.5, 0.5) (one valley, 0.23 eV lower). Here k is in the reciprocal axes of the conventional cell. Valleys with a barrier of under 15 meV between them count as one.", "The highest power factor is sought among the dopings of 10¹⁷ to 10²¹ per cm³ that give the coefficient the carriers' own sign, and leave the Fermi level within 0.5 eV of the gap. At 600 and 900 K it is still rising at one of those limits.", "The remaining notes are on the crystal's structure and ground state.", "Learned potentials relaxed some other structures of this formula and put them higher, and DFT didn't calculate them, so one may still be lower."]}, "run_times": {"this_property": ["r²SCAN+SOC single point with band energies, 3 runs (6 atoms, 120 k-points): from 9 s (bands at 157 k-points) to 11 s (bands at 81 k-points) on 16 vCPUs (Intel Xeon), summing to 30 s.", "BoltzTraP2, band interpolation and Boltzmann transport (6 atoms, 7 bands, 444 irreducible k-points): 6 s on 4 vCPUs (AMD EPYC).", "BoltzTraP2, band interpolation and search for valleys (6 atoms, 7 bands, 444 irreducible k-points): 4 s on 4 vCPUs (AMD EPYC).", "Together these used 8.7 vCPU-minutes."]}}